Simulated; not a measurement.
{"formula": "TaPtGa", "space_group": "F-43m", "property": "band gap under pressure", "method": {"name": "r²SCAN, from cells of slightly less and more volume with the shape and atoms relaxed, at 0 K", "program": "dft", "known_error": "In our tests of r²SCAN on nine mostly stiff crystals without moments, the gap's dE/d ln V was on average 1.0 eV from the measured one and its dE/dP 7 meV per GPa, though a soft crystal's error per GPa can be many times that."}, "notes": ["The slopes leave out spin–orbit coupling, which can change them.", "The remaining notes are on the crystal's structure and ground state.", "In an intermetallic compound, boride, carbide or silicide of a transition metal, the gap in r²SCAN can be too wide as well as too narrow.", "With spin–orbit coupling a gap in r²SCAN is usually too narrow, so it needn't be nearer the real one than the gap without."], "caution": "Some of these results are doubtful; see the notes after them.", "structure": {"cell": {"a": 6.018}, "sites": [["Ta", "4a", 0, 0, 0], ["Pt", "4c", 0.25, 0.25, 0.25], ["Ga", "4b", 0.5, 0.5, 0.5]], "relaxed_in": "r²SCAN", "starting_structure": "a calculated one from the Open Quantum Materials Database"}, "values": {"gap_slope_with_pressure_meV_per_GPa": 2.0, "gap_slope_with_log_volume_eV": -0.39, "least_direct_gap_slope_with_log_volume_eV": -0.51, "hydrostatic_bulk_modulus_GPa": 194}, "ground_state": {"method": "r²SCAN", "program": "dft", "energy_above_hull_meV_per_atom": 0, "band_gap_eV": 1.26, "band_gap_with_spin_orbit_eV": 1.1, "magnetic_order": "none"}, "notes_on_the_results": {"notes": ["With 2% less and more volume (steps of 0.02 in ln V), and the shape and atoms relaxed, the pressure changes by +4.05 and −3.70 GPa, which is a bulk modulus of 194 GPa.", "The r²SCAN gap changes by +7 meV when squeezed and by −9 meV when stretched, so dE/d ln V is −0.39 eV and dE/dP is 2.0 meV per GPa.", "The least direct gap changes by +9 meV when squeezed and by −11 meV when stretched, so its dE/d ln V is −0.51 eV and its dE/dP is 2.6 meV per GPa.", "A slope of under 1 eV in the volume is within the method's error, so even its sign is unsure."]}, "run_times": {"this_property": ["r²SCAN relaxation in a fixed cell, 3 runs (3 atoms, 9×9×9 k-mesh, 1 step): 7 to 8 s each on 4 vCPUs (AMD EPYC), summing to 23 s.", "r²SCAN single point with band energies, 3 runs (3 atoms, 6×6×6 k-mesh, bands at 33 k-points): 5 to 6 s each on 4 vCPUs (AMD EPYC), summing to 17 s.", "Together these used 2.7 vCPU-minutes."]}}